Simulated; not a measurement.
{"formula": "Bi4V2O11", "space_group": "Cm", "property": "lattice thermal conductivity", "of": {"temperature_K": 300}, "method": {"name": "the phonons' Boltzmann equation with three-phonon, four-phonon and isotope scattering, and wave-like tunnelling between branches, on forces from r²SCAN", "program": "The DFT code, phono3py 4.13 and FourPhonon 1.3, with our own scripts for the force constants", "known_error": "In our tests near 300 K, some in PBEsol, crystals that were too anharmonic for this method or had imaginary modes came out at 0.3 to 4 times the measured value."}, "notes": ["The crystal is taken as perfectly ordered, and any mixing of its elements on one kind of site, as in a solid solution, would usually lower the conductivity, and greatly if their masses differ widely.", "An element's sites are numbered in the order in which the structure lists them.", "Wavevectors q are in the reciprocal axes of the conventional cell.", "The vibrations are calculated without spin–orbit coupling, which can shift them with such heavy atoms.", "The remaining notes are on the crystal's structure and ground state.", "With spin–orbit coupling a gap in r²SCAN is usually too narrow, so it needn't be nearer the real one than the gap without."], "caution": "Some of these results are doubtful; see the notes after them.", "values": {"conductivity_W_per_m_K": null}, "structure": {"cell": {"a": 5.68, "b": 15.153, "c": 5.63, "beta": 92.21}, "sites": [["Bi", "4b", 0, 0.1612, 0], ["Bi", "4b", 0.0706, 0.3238, 0.4774], ["V", "2a", 0.0725, 0, 0.5125], ["V", "2a", 0.502, 0, 0.9422], ["O", "2a", 0.2795, 0, 0.119], ["O", "2a", 0.3731, 0, 0.6435], ["O", "2a", 0.9185, 0, 0.7546], ["O", "4b", 0.132, 0.3988, -0.0022], ["O", "4b", 0.3007, 0.2471, 0.2246], ["O", "4b", 0.3202, 0.2501, 0.7071], ["O", "4b", 0.4914, 0.4023, 0.3817]], "relaxed_in": "r²SCAN", "starting_structure": "a calculated one from the Alexandria database"}, "ground_state": {"method": "r²SCAN", "program": "dft", "energy_above_hull_meV_per_atom": 17, "magnetic_order": "none"}, "notes_on_the_results": {"notes": ["The conductivity isn't settled, since the calculation gives its phonons a mean width of 10.6% of their frequencies, which is too wide for the method, whose limit is 8%. That width may be the method's error, since the crystal has stiff bonds, with phonons up to 970 cm⁻¹, and where such bonds swing, as in a molecular ion, this method can overstate four-phonon scattering. Without four-phonon scattering, whose calculated rates are unsure once they are so high, the mean width would be 6.3%. The fitted force constants give no imaginary phonon.", "The solution itself came to 1.06 W/(m K), as a mean over directions. That and the figures below may be far off, and count as no values. In our tests, crystals that were too anharmonic mostly came out at 0.4 to 0.9 times their measured conductivities, but CuI at 4 times. The force constants were fitted to the forces in 142 randomly displaced supercells, with Born charges found by perturbation theory with r²SCAN.", "By direction, the solution came to 1.21 W/(m K) along a, 0.80 along b and 1.16 along c, and its principal values are 0.80, 1.12 and 1.25. The lowest lies along b.", "The heat capacity is 2.30 MJ/(m³ K). In displacements as large as classical thermal motion's, the cubic forces are 14% of the harmonic ones. The strongest bonds set that figure, which says little of a loosely held atom. Over all the modes, most of which carry little heat, the phonons' widths are on average 10.6% of their frequencies, and would be 6.3% without four-phonon scattering. Four-phonon collisions make 24% of the scattering of those that carry the heat.", "Half of the heat is carried by phonons below 75 cm⁻¹, and nine tenths below 442, in a spectrum that reaches 970 and whose widest gap runs from 551 to 680. Half is carried by free paths of over 0.89 nm, in modes that hold 4.3% of the heat capacity. Half is carried by phonons that are faster than 1.8 km/s, and half by those that live longer than 0.65 ps. These medians follow whichever modes still carry the heat, so more scattering can raise them.", "By frequency, in steps of 100 cm⁻¹ from zero, the shares of the heat are 54, 12, 12, 9, 4, 1, 1 and 2%, with 3% above 800. By branch, counted from the lowest at each wavevector, the first 6 carry 13, 20, 14, 1, 1 and 1%, and the other 45 together 50%.", "These are the 8 modes with the largest shares of the heat on this mesh of 486 wavevectors, each with its number of equivalent wavevectors, its frequency, speed and lifetime, and their joint share: branch 2 at q = (0, 1/3, 0), ×2, 19 cm⁻¹, 2.5 km/s, 16 ps, 3.1%; branch 2 at q = (1/9, 0, 0), ×2, 15 cm⁻¹, 2.3 km/s, 14 ps, 2.1%; branch 3 at q = (1/9, 0, 0), ×2, 24 cm⁻¹, 3.7 km/s, 5.6 ps, 2.1%; branch 3 at q = (0, 1/3, 0), ×2, 23 cm⁻¹, 2.9 km/s, 7.5 ps, 2.1%; branch 3 at q = (0, 0, 1/9), ×2, 25 cm⁻¹, 3.5 km/s, 5.4 ps, 1.8%; branch 1 at q = (0, 0, 1/9), ×2, 10 cm⁻¹, 2.3 km/s, 12 ps, 1.8%; branch 2 at q = (0, 1/3, 1/9), ×4, 22 cm⁻¹, 2.1 km/s, 7.1 ps, 1.7%; branch 3 at q = (1/9, 0, −1/9), ×2, 32 cm⁻¹, 3.1 km/s, 7.0 ps, 1.6%. The modes nearest Γ also stand for the longer waves that the mesh misses, so their shares, and those of the lowest frequencies, depend on the mesh. The four-phonon rates are sampled at random, so the lifetime and share of a mode that is scattered mostly that way can be far off.", "It would be 19% higher without four-phonon scattering, the same with one isotope of each element, and the same by relaxation times, which treat every collision as resisting the flow. Tunnelling between modes gives 58% of it, or 0.61 W/(m K), which is left out of the shares of the heat above. Our own correction for the longest sound waves, which phono3py's mesh samples poorly, gives 5% of the conductivity. In grains of 100 nm, whose walls scatter every phonon, it is 1.03 W/(m K), or 97% as much. Of the heat in those grains, tunnelling aside, half is carried below 93 cm⁻¹ and nine tenths below 458, and the lowest three branches carry 42%. With the bulk crystal's tunnelling, the conductivity within such a grain is 1.17 W/(m K) along a, 0.77 along b and 1.14 along c. Tunnelling isn't calculated again for the mean values without four-phonon scattering, with one isotope of each element and in grains, but is held at 0.61 W/(m K).", "By the fitted force constants, the lowest optical mode at Γ is 54 cm⁻¹, with 68% of its kinetic energy on Bi (54% on Bi2 and 13% on Bi1) and 29% on O (12% on O4); and the lowest mode of the waves that double the cell, at q = (0, 0, 1/2), is 16 cm⁻¹, with 59% of its kinetic energy on Bi (32% on Bi1 and 27% on Bi2) and 40% on O (16% on O4 and 11% on O7). Under 40 cm⁻¹ the fit can be off by tens of cm⁻¹, and can hide a weak instability.", "At 300 K its phonons are strongly damped. Heat then also shifts their frequencies, which is left out, and can change the value by a third or more. The widths and the four-phonon share may be too high, and the conductivity too low, since the crystal has stiff bonds, with phonons up to 970 cm⁻¹, and where such bonds swing, as in a molecular ion, this method can overstate four-phonon scattering.", "Its harmonic spectrum, by frozen waves, leaves it unsettled whether any mode is imaginary. The lowest came out at 7i cm⁻¹ at q = (1/5, 1/5, 2/5).", "The remaining notes are on the crystal's structure and ground state.", "The crystal's relaxation moved far from the starting structure.", "Such an estimate is often off by about 10 meV per atom. The estimate rests on a structure that a learned potential relaxed, and DFT didn't.", "Another structure of this formula, one from the Materials Project in space group P2_1/c, lies 11 meV per atom below the crystal.", "Without spin–orbit coupling, a wide gap in r²SCAN of an oxide of Bi is typically within about 10% of the measured edge of absorption."]}, "run_times": {"this_property": ["Drawing of randomly displaced supercells: 3 s on 4 vCPUs (AMD EPYC).", "r²SCAN single point, 118 runs: from 8 s (68 atoms, 4 k-points) to 35 s (85 atoms, 6 k-points) on 16 vCPUs (AMD EPYC), summing to 35 min.", "r²SCAN single point, 28 runs: from 18 s (51 atoms, 4 k-points) to 32 s (51 atoms, 6 k-points) on 4 vCPUs (AMD EPYC), summing to 11 min.", "r²SCAN DFPT permittivity and Born charges with their ground state (17 atoms, 75 k-points, further k-points of its own for the field's response): 24 s on 16 vCPUs (AMD EPYC).", "phono3py and FourPhonon, phonon Boltzmann transport with three-phonon scattering and randomly sampled four-phonon processes, after a fit of force constants to given forces (17 atoms, 486 three-phonon q-points): 17 min on 16 vCPUs (AMD EPYC).", "Together these used 15 vCPU-hours."]}}